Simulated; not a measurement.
{"formula": "PtS2", "space_group": "P-3m1", "property": "barrier to an ion's migration", "of": {"ion": "S", "charge": -2, "mechanism": "vacancy", "path": "the easiest"}, "method": {"name": "r²SCAN+rVV10 in a supercell, on paths from nudged elastic bands in the learned potential PET-MAD", "program": "The DFT code, with UPET 0.3.1 and ASE 3.30 for the paths", "known_error": "For doubly charged ions in crystals without moments we have compared only four barriers with measurements, which plain r²SCAN missed by 0.1 to 0.3 eV, three of them too low."}, "notes": ["The values leave out spin–orbit coupling."], "caution": "Some of these results are doubtful; see the notes after them.", "structure": {"cell": {"a": 3.552, "c": 5.127}, "sites": [["Pt", "1a", 0, 0, 0], ["S", "2d", "1/3", "2/3", 0.2391]], "relaxed_in": "r²SCAN+rVV10", "starting_structure": "a measured one from the Crystallography Open Database"}, "values": {"barrier_eV": null}, "ground_state": {"method": "r²SCAN+rVV10", "program": "dft", "energy_above_hull_meV_per_atom": 0, "magnetic_order": "none"}, "notes_on_the_results": {"notes": ["No barrier is given, since with the charge of S as a simple ion, the vacancy's supercell has no gap left, so either that isn't its charge or the supercell is too small.", "The search ran in the learned potential PET-MAD, in a supercell of 54 atoms that repeats every 10.7 Å, with the crystal's lattice held. The vacancy is made by removing S²⁻, against a uniform background charge.", "Energies are counted from the vacancy's lowest form, and the potential's values, with the same correction for the cell's size, are in brackets. Those come from structures that the potential relaxed and DFT didn't. The hop calculated in r²SCAN+rVV10 is one of 3.37 Å, with its saddle at 2.60 eV (2.63).", "The potential's own energies, on structures that it relaxed and DFT didn't, give 2.63 eV. Taken as they stand, DFT's give a path in the ab plane at 2.60 eV, which includes −0.17 eV for the cell's size, from structures that the potential relaxed and DFT didn't. That figure fails a check, so it may be far off, and doesn't count as a value.", "In the supercell the potential has 2.80 eV for the saddle that limits its own easiest path, and on the same structures, with no atom moved, a second potential, PET-OMat, has 2.66 eV.", "The remaining notes are on the crystal's structure and ground state.", "At its size, the gap in r²SCAN+rVV10 is typically 20 to 40% too narrow, by our tests, and can be under half the real one."]}, "run_times": {"this_property": ["The learned potential PET-MAD, relaxations and nudged elastic bands for a vacancy's hops (53 atoms, at least 4 paths, minima and saddles relaxed again with 323 atoms): 3.2 min on 16 vCPUs (Intel Xeon).", "The learned potential PET-MAD, finite-difference Hessian to precondition DFT's steps, 2 runs (53 atoms): 36 to 37 s each on 4 vCPUs (AMD EPYC).", "r²SCAN+rVV10 single point, 2 runs (53 atoms, 4 k-points, charged cell): 19 s each on 4 vCPUs (AMD EPYC).", "r²SCAN+rVV10 single point, 4 runs (53 atoms, 4 k-points, charged cell): 11 to 12 s each on 16 vCPUs (AMD EPYC), summing to 45 s.", "Together these used 71 vCPU-minutes."]}}